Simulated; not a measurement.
{"formula": "LaFe4Zn8", "space_group": "I4/mmm", "property": "electric field gradients and quadrupole couplings", "method": {"name": "r²SCAN", "program": "dft", "known_error": "In our tests on 74 crystals, none a known magnet or with a U, 83 quadrupole couplings lay typically 10% from the measured ones, but small ones can be far off, and in four salts with nearly degenerate d orbitals Fe's Mössbauer splittings were mostly 1.6 to 3 times too large."}, "notes": ["The gradients are for atoms at rest. Vzz is the tensor's principal value of largest size. A coupling is the size of eQVzz/h, for the isotope's tabulated quadrupole moment Q (Stone, IAEA, INDC(NDS)-0833, 2021). A site's number counts its element's sites in the structure's order.", "The remaining notes are on the crystal's structure and ground state.", "r²SCAN puts the magnetic metals Cr, Fe and Co too low in energy beside many of their compounds, so one that has been made can seem unstable, most of all where that element is among its competing phases.", "r²SCAN can give a metal moments that are too large, or that the real one lacks, and can choose the wrong order."], "caution": "Some of these results are doubtful; see the notes after them.", "values": {"sites": {"La": {"Vzz_1e21_V_per_m2": 12.9, "asymmetry": 0.12, "Vzz_axis": "along c", "isotope": "139La", "quadrupole_coupling_size_MHz": 64.1, "highest_NQR_line_MHz": 13.7}, "Fe": {"Vzz_1e21_V_per_m2": -8.5, "asymmetry": 0.17}, "Zn1": {"Vzz_1e21_V_per_m2": -5.66, "asymmetry": 0.21, "isotope": "67Zn", "quadrupole_coupling_size_MHz": 16.7, "highest_NQR_line_MHz": 4.97}, "Zn2": {"Vzz_1e21_V_per_m2": -6.52, "asymmetry": 0.52, "isotope": "67Zn", "quadrupole_coupling_size_MHz": 19.2, "highest_NQR_line_MHz": 5.5}}}, "structure": {"cell": {"a": 8.9, "c": 4.977}, "sites": [["La", "2a", 0, 0, 0], ["Fe", "8f", 0.25, 0.25, 0.25], ["Zn", "8i", 0.3473, 0, 0], ["Zn", "8j", 0.263, 0.5, 0]], "relaxed_in": "r²SCAN", "starting_structure": "a guess, made by putting other elements into a known structure and scaling its cell"}, "ground_state": {"method": "r²SCAN", "program": "dft", "energy_above_hull_meV_per_atom": 141, "magnetic_order": "antiferromagnetic"}, "notes_on_the_results": {"notes": ["At Fe, Zn1 and Zn2, a coarser mesh of k-points may change the gradient by up to a quarter, or by 0.04 × 10²¹ V/m² where it is small.", "The gradients are those of the magnetic state, whose order, uneven filling of the orbitals or slight distortion can give a site a gradient or an asymmetry that the structure's symmetry forbids. Where it makes a site's atoms differ, the largest is given. Vzz runs from −5.66 to −4.79 at Zn1 and from −6.52 to −6.01 at Zn2. An NQR line leaves out the hyperfine field of that order, which would split it.", "The remaining notes are on the crystal's structure and ground state.", "In its magnetic order, a distortion shifts atoms by up to 0.01 Å, which is averaged out in the structure that is given."]}, "run_times": {"this_property": ["r²SCAN single point with electric field gradients, 2 runs (26 atoms, spin-polarised): 57 s (144 k-points) and 76 s (270 k-points) on 16 vCPUs (Intel Xeon)."]}}